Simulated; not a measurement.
{"formula": "C15H13ClN2O2S", "space_group": "P-1", "property": "point defect", "of": {"defect": "O vacancy", "site": ["O", "2i", 0.3418, 0.9443, 0.3256]}, "method": {"name": "HSE06 supercell at one k-point, with the atoms held where r²SCAN+rVV10 left them after a search in PBEsol, and corrected for its size", "program": "VASP 6.6.1, with our DFT code for the band gap and the permittivities, and pydefect 0.10.1 for the correction", "known_error": "Seven anion vacancies' levels were 0.5 eV from measured ones on average."}, "notes": ["Charges from +2 to −2 were calculated, in a supercell of 136 atoms whose images lie 11.3 Å apart. There, at one mean-value k-point, away from Γ, VASP relaxed 14 defect structures with PBEsol, and then, with r²SCAN+rVV10, the best at each charge that the defect held. A relaxation stops, often at its first step in the second functional, once it is predicted to gain under 4 meV more in the first or 8 meV in the second, and that gain is counted. One that runs out of steps may have up to 50 meV left. The size correction (after Kumagai and Oba) uses a static permittivity of 2.9 to 4.2 by axis. Of two sites it is on the one that is lowest at a charge of 0, by 2.73 eV in PBEsol. Its other charges were started only there, and on another site its levels may differ.", "VASP then ran HSE06 on one of the defect's structures and on the perfect cell, with the atoms held. Those are the states that were stable in r²SCAN or might become so, and the hybrid hasn't tested any other charge. The valence-band top is the perfect cell's highest level, moved by r²SCAN's step from its k-point to the true top, and the gap of 3.1 eV is HSE06's by our DFT code.", "Only the nearest neighbours are listed, so longer bonds may be left out.", "The remaining notes are on the crystal's structure and ground state.", "In a crystal of molecules, the gap in r²SCAN+rVV10 was typically 35 to 45% narrower than by G₀W₀ in our tests."], "caution": "Some of these results are doubtful; see the notes after them.", "values": {"host_band_gap_eV": 3.06, "stable_charges": [0], "transition_levels": []}, "structure": {"cell": {"a": 6.081, "b": 9.97, "c": 11.435, "alpha": 93.91, "beta": 93.88, "gamma": 93.91}, "sites": [["C", "2i", 0.0003, 0.3663, 0.3024], ["C", "2i", 0.001, 0.6531, 0.095], ["C", "2i", 0.0222, 0.7863, 0.2815], ["C", "2i", 0.0585, 0.8861, 0.8179], ["C", "2i", 0.0874, 0.3122, 0.7986], ["C", "2i", 0.1236, 0.2, 0.1644], ["C", "2i", 0.1565, 0.3284, 0.2242], ["C", "2i", 0.1807, 0.7197, 0.6788], ["C", "2i", 0.2041, 0.7128, 0.0706], ["C", "2i", 0.2104, 0.8461, 0.7394], ["C", "2i", 0.2246, 0.8461, 0.2544], ["C", "2i", 0.2447, 0.9888, 0.4296], ["C", "2i", 0.318, 0.8081, 0.1502], ["C", "2i", 0.3467, 0.4242, 0.205], ["C", "2i", 0.3877, 0.405, 0.6821], ["H", "2i", 0.0198, 0.4657, 0.3484], ["H", "2i", 0.0503, 0.1862, 0.6378], ["H", "2i", 0.0921, 0.419, 0.9679], ["H", "2i", 0.0786, 0.9844, 0.8653], ["H", "2i", 0.0845, 0.0281, 0.4081], ["H", "2i", 0.2246, 0.9068, 0.4879], ["H", "2i", 0.2762, 0.6839, -0.0108], ["H", "2i", 0.2967, 0.6883, 0.6161], ["H", "2i", 0.3515, 0.9145, 0.7258], ["H", "2i", 0.3561, 0.0698, 0.4729], ["H", "2i", 0.3705, 0.4806, 0.3828], ["H", "2i", 0.3649, 0.4378, 0.8533], ["H", "2i", 0.4776, 0.8549, 0.1334], ["O", "2i", 0.3418, 0.9443, 0.3256], ["O", "2i", 0.4256, 0.4325, 0.1096], ["N", "2i", 0.2894, 0.3823, 0.7807], ["N", "2i", 0.4265, 0.5045, 0.304], ["S", "2i", 0.3069, 0.341, 0.5452], ["Cl", "2i", 0.3107, 0.1398, 0.0699]], "relaxed_in": "r²SCAN+rVV10", "starting_structure": "a measured one from the Crystallography Open Database"}, "ground_state": {"method": "r²SCAN+rVV10", "program": "our DFT code", "energy_above_hull_meV_per_atom": 250, "magnetic_order": "none"}, "notes_on_the_results": {"notes": ["The defect is neutral at every Fermi level, with no level found in the gap. No positive state was found to be stable in the gap. No negative state was found to be stable in the gap.", "Counting from the valence-band top, the study from r²SCAN+rVV10's energies, in the same gap, has no level in the gap.", "At a charge of 0, one H atom nearby moves 1.4 Å towards the site, and then has 1 C at 1.09 Å, and two C have formed a bond of 1.50 Å.", "HSE06 often makes so wide a gap too narrow, by a few tenths of an eV or, in the widest, by over 2 eV, so levels may lie further from one edge or both than is given, and one just inside the true gap may be missed."]}, "run_times": {"this_property": ["Our DFT code, r²SCAN single point, 2 runs (68 atoms): 10 s (16 k-points) and 32 s (60 k-points) on 16 vCPUs (Intel Xeon).", "Our DFT code, r²SCAN single point with band energies, 3 runs (68 atoms): from 11 s (32 k-points, bands at 4 k-points) to 22 s (16 k-points, bands at 86 k-points) on 16 vCPUs (AMD EPYC), summing to 47 s.", "Our DFT code, HSE06 single point with band energies (68 atoms, 16 k-points, bands at 1 k-point): 6.8 min on 32 vCPUs (Intel Xeon).", "Our DFT code, r²SCAN DFPT Γ-point phonons, permittivity and Born charges with their ground state (68 atoms, 24 k-points, further k-points of its own for the field's response): 5.5 min on 16 vCPUs (Intel Xeon).", "pydefect, finite-size charge corrections, 10 runs: 2 to 3 s each on 4 vCPUs, summing to 23 s.", "Its runs, timed or not, include those on the perfect crystal, and the semilocal search for the defect's structures."]}}